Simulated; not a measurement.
{"formula": "YbTiSbO6", "space_group": "P312", "property": "relaxed structure and formation energy", "method": {"name": "r²SCAN", "program": "dft", "known_error": "On oxides and halides in our tests, it missed measured formation enthalpies by 0.07 eV per atom and volumes by 1% on average. Its competing phases and elements may have used any of our builds. Put on one zero, their energies agreed within 0.13 meV per atom in nine of ten, but about one magnetic run in fifty ended in another state."}, "notes": ["A learned potential took the relaxation's first steps, and DFT finished it. No distortion of lower symmetry was looked for, except any that an order of spins or orbitals brings, so the crystal may be unstable against one.", "The values with spin–orbit coupling rest on a further run, with no atom moved and the spins started along c. All the others leave it out.", "The hull is built from a list of measured and predicted phases of these elements, in the same method. Most of those were relaxed by a learned potential and then loosely by DFT, which in a few left the potential's cell as it was.", "In our tests the cohesive energies of 22 transition metals missed by 0.4 eV per atom on average, and a compound carries its elements' errors in proportion.", "Our list of phases has no other structure of this formula, so none was compared.", "r²SCAN binds trivalent Yb too weakly, by about 0.6 eV for each Yb atom beyond its usual error, and divalent YbCl₂ by 0.4, in our tests against measurement. It also puts Yb's filled 4f levels too high, which narrows the gap of a compound of divalent Yb or closes it.", "Beside the open 4f shell of trivalent Ce, Eu or Yb, the gap in r²SCAN usually opens at the 4f levels, and was 4 to 8 times too narrow in our tests on five oxides.", "With spin–orbit coupling a gap in r²SCAN is usually too narrow, so it needn't be nearer the real one than the gap without.", "r²SCAN can choose the wrong magnetic order, or give one to a crystal that really has none."], "caution": "Some of these results are doubtful; see the notes after them.", "structure": {"cell": {"a": 5.163, "c": 4.756}, "sites": [["Yb", "1a", 0, 0, 0], ["Ti", "1d", "1/3", "2/3", 0.5], ["Sb", "1f", "2/3", "1/3", 0.5], ["O", "6l", 0.0021, 0.36, 0.2747]], "relaxed_in": "r²SCAN", "before_relaxation": {"source": "a guess, made by putting other elements into another crystal's structure, and relaxing or resizing it with learned potentials", "space_group": "P312", "cell": {"a": 5.157, "c": 4.766}, "sites": [["Yb", "1a", 0, 0, 0], ["Ti", "1d", "1/3", "2/3", 0.5], ["Sb", "1f", "2/3", "1/3", 0.5], ["O", "6l", 0.0017, 0.3584, 0.2749]]}}, "values": {"formation_energy_eV_per_atom": -2.702, "energy_above_hull_meV_per_atom": 33, "cohesive_energy_eV_per_atom": 5.62, "band_gap_eV": 0.96, "gap_is_direct": false, "least_direct_gap_eV": 1.04, "density_g_per_cm3": 6.63, "volume_Å3_per_atom": 12.2, "magnetic_order": "ferromagnetic", "kind_of_order_is_decided_in_this_method": false, "net_moment_μB_per_formula_unit": 1.0, "formation_energy_with_spin_orbit_eV_per_atom": -2.711, "band_gap_with_spin_orbit_eV": 0.68, "dimensions_of_bonding": 3, "is_polar": false, "nearest_neighbours_Å": {"Ti–O": 1.97, "Sb–O": 1.98, "Yb–O": 2.27}, "neighbours": {"Yb": "6 O at 2.27 Å [YbO₆ octahedron]", "Ti": "6 O at 1.97 Å [TiO₆ octahedron, angles 82 to 93°]", "Sb": "6 O at 1.98 Å [SbO₆ octahedron, angles 82 to 94°]", "O": "1 Ti at 1.97 Å, 1 Sb at 1.98 Å (Ti–O–Sb 98°) and 1 Yb at 2.27 Å"}, "shortest_distances_of_other_pairs_Å": {"Ti–Sb": 2.98, "Yb–Ti": 3.81, "Yb–Sb": 3.81}, "lowest_mixture_of_other_formulas": [{"formula": "YbSbO4", "space_group": "P2_1/c", "share_of_atoms": 0.667, "formation_energy_eV_per_atom": -2.44, "structure_is_by_analogy": true}, {"formula": "TiO2", "space_group": "I4_1/amd", "share_of_atoms": 0.333, "formation_energy_eV_per_atom": -3.326, "structure_is_from": "the Materials Project"}], "energy_above_that_mixture_meV_per_atom": 33}, "notes_on_the_results": {"notes": ["The lowest orders that were compared lie within 1 meV per magnetic atom of each other, so in this method the crystal would order only below about 10 K, if at all, unless other pairs of spins couple more strongly.", "Through its 6 O, Yb shares corners with 6 Ti and 6 Sb. Through its 6 O, Ti shares edges with 3 Sb, and corners with 6 Yb. Through its 6 O, Sb shares edges with 3 Ti, and corners with 6 Yb.", "The formation energy is relative to fcc Yb, ω-Ti (lower in r²SCAN than its usual form), rhombohedral Sb and O₂ molecules.", "The TiO₂ in the mixture lies 14 meV per atom below its usual form, which is in space group P4_2/mnm (COD 9001681).", "The relaxed crystal is itself among the listed phases, one built by analogy with a form of LaTiSbO₆.", "The magnetic order is undecided, since the lowest states are too close to rank with confidence.", "The gap depends on the order: in r²SCAN and on the same k-points, another state, with opposed spins and no net moment, has a gap that is 0.13 eV wider.", "The band gap is indirect, from a point near k = (0, 0, 0.05) to A. Both edges of the gap belong to the minority spin. The least direct gap within one spin lies at A. Here k is in the reciprocal axes of the conventional cell."]}, "run_times": {"relaxation_and_ground_state": ["The learned potential PET-MAD, first guess at the structure, which DFT may not use (9 atoms): 11 s on 4 vCPUs (AMD EPYC).", "r²SCAN single point, 3 runs: from 13 s (9 atoms, 150 k-points, light settings) to 64 s (9 atoms, 96 k-points, spin-polarised) on 4 vCPUs (Intel Xeon), summing to 1.9 min.", "r²SCAN relaxation (9 atoms, 6×6×6 k-mesh, spin-polarised, 8 steps): 97 s on 16 vCPUs (Intel Xeon).", "r²SCAN single point, 5 runs (9 atoms, spin-polarised): from 12 s (150 k-points, light settings) to 40 s (392 k-points) on 4 vCPUs (Intel Xeon), summing to 1.8 min.", "r²SCAN single point, 4 runs (spin-polarised): from 21 s (18 atoms, 96 k-points, light settings) to 48 s (36 atoms, 48 k-points, light settings) on 16 vCPUs (Intel Xeon), summing to 2.0 min.", "r²SCAN single point with band energies (9 atoms, 392 k-points, bands at 139 k-points, spin-polarised): 21 s on 16 vCPUs (Intel Xeon).", "r²SCAN single point with band energies, 3 runs (9 atoms, spin-polarised): from 18 s (150 k-points, bands at 17 k-points) to 39 s (392 k-points, bands at 19 k-points) on 4 vCPUs (Intel Xeon), summing to 92 s.", "r²SCAN+SOC single point with band energies, 2 runs (9 atoms, 150 k-points): 4.6 min (bands at 17 k-points) and 8.4 min (with a search for the band edges over many further k-points) on 16 vCPUs (Intel Xeon).", "Together these used 4.9 vCPU-hours."]}}